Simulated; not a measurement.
{"formula": "BaSe3", "space_group": "P-42_1m", "property": "point defect", "of": {"defect": "O on Se's site", "site": ["Se", "4e", 0.1917, 0.6917, 0.4848]}, "method": {"name": "r²SCAN+rVV10 supercell at one k-point, searched from several starting structures in PBEsol, corrected for its size, and set against HSE06's band edges", "program": "VASP 6.6.1, with our DFT code for the band edges and the permittivity, and pydefect 0.10.1 for the correction", "known_error": "This sort of defect wasn't checked systematically, but donors' levels deeper than 0.1 eV were 0.4 eV from measured ones on average, and anion vacancies' 0.6 eV, and localised holes were up to 0.8 eV too deep; formation energies were 0.5 eV off for Schottky and Frenkel pairs, nearly all in halides, and a like calculation of neutral oxygen vacancies was 0.8 eV off."}, "notes": ["Charges from +2 to −2 were calculated, in a supercell of 48 atoms whose images lie 10.3 Å apart. There, at one mean-value k-point, away from Γ, VASP relaxed 18 defect structures with PBEsol, and then, with r²SCAN+rVV10, the best at each charge that the defect held. A relaxation stops, often at its first step in the second functional, once it is predicted to gain under 4 meV more in the first or 8 meV in the second, and that gain is counted. One that runs out of steps may have up to 50 meV left. The size correction (after Kumagai and Oba) uses a static permittivity of 12.3 to 13.9 by axis. Of two sites it is on the one that is lowest at a charge of 0, by 0.98 eV in PBEsol. Its other charges were started only there, and on another site its levels may differ.", "O₂ is taken as no richer than at 1000 K and 1 bar, and all else is at 0 K.", "The remaining notes are on the crystal's structure and ground state.", "The gap in r²SCAN+rVV10 is typically 20 to 30% too narrow, by our tests."], "caution": "Some of these results are doubtful; see the notes after them.", "structure": {"cell": {"a": 7.297, "c": 4.233}, "sites": [["Ba", "2a", 0, 0, 0], ["Se", "2c", 0, 0.5, 0.1713], ["Se", "4e", 0.1917, 0.6917, 0.4848]], "relaxed_in": "r²SCAN+rVV10", "starting_structure": "a measured one from the Crystallography Open Database"}, "values": {"host_band_gap_eV": 1.91, "stable_charges": [1, 0, -2], "transition_levels": [{"charges": "+1/0", "above_valence_band_eV": 0.33, "below_conduction_band_eV": 1.58, "kind": "hole localised at the defect"}, {"charges": "0/-2", "above_valence_band_eV": 1.68, "below_conduction_band_eV": 0.24}], "formation_energy_with_fermi_level_at_valence_band_top_eV": {"+2": 1.05, "+1": 0.84, "0": 1.18, "-1": 3.1, "-2": 4.53}, "formation_energy_with_fermi_level_in_mid_gap_eV": 1.18, "growth_for_these_energies": {"favours_the_defect": "most", "chemical_potentials_from_elements_at_0_K_eV": {"O": -1.94, "Se": -0.14}, "in_equilibrium_with": ["solid BaSe from the Materials Project", "solid BaSeO₃ from the Materials Project"]}, "unpaired_electrons": {"+1": 1, "0": 0, "-2": 0}, "capture_of_a_carrier": {"charge_before": -2, "captures": "hole", "zero_phonon_line_eV": 1.43, "relaxation_energy_eV": 0.71, "mean_phonon_energy_meV": 19, "huang_rhys_factor": 38.4, "classical_barrier_to_nonradiative_capture_eV": 0.18, "emission_peak_if_radiative_eV": 0.71, "emission_width_at_300_K_eV": 0.46}}, "ground_state": {"method": "r²SCAN+rVV10", "program": "our DFT code", "energy_above_hull_meV_per_atom": 0, "magnetic_order": "none"}, "notes_on_the_results": {"notes": ["Aligned by the mean electrostatic potential, HSE06's valence-band top lies 0.35 eV below r²SCAN+rVV10's, and its conduction-band bottom 0.29 eV above r²SCAN+rVV10's, whose gap is 1.28 eV with the supercell's settings. Unless it is said below, a deep level stays put while those edges move, so its depth changes by that edge's shift.", "At the level (+1/0) the hole is localised on and around one Se (one with 1 O and 1 Se neighbours). Its energy is taken from the orbital that it empties, in the distorted cell with that orbital filled, since r²SCAN would spread it out, and moves with the valence-band top from r²SCAN to HSE06. In our tests holes that spread this far over their neighbours came out 0.2 to 0.3 eV too deep in a cell of the usual size. The level (0/−2) takes more than one electron at once (negative U), and there the charge −1 lies 0.25 eV higher.", "At a charge of 0, it has 1 Se at 1.79 Å, where Se had 1 Se at 2.38 Å, and lies 0.8 Å off the site. At a charge of −2, it has 1 Se at 1.94 Å, where Se had 1 Se at 2.38 Å, and lies 0.9 Å off the site, and one Se atom has moved 1.1 Å towards the defect's site. At a charge of +1 the defect has the localised hole. 36% of its orbital is on one Se, with 24% on one O and 20% on another Se nearby. The first Se's bond to O, of 1.79 Å, shortens by 0.06 Å, and its bond to Se, of 2.42 Å, shortens by 0.09 Å. Farther out, two Ba at 3.39 Å move most, by 0.16 to 0.21 Å outwards.", "At a charge of +2 it or the atoms near it can rearrange, but the best such structure that was found misses being stable by 0.20 eV where it comes nearest: it has 1 Se at 1.74 Å, where Se had 1 Se at 2.38 Å (of which 1 Se is now 5.05 Å away), and lies 2.1 Å off the site.", "At a charge of −2 the defect can capture a hole from the valence-band top, which frees 1.43 eV. The atoms then move, by 11.0 amu^½ Å in mass-weighted distance, and give 0.71 eV to phonons, so the emission peaks at 0.71 eV. Of that relaxation, 0.11 eV is the correction for the cell's size, mostly for the ions' polarisation beyond it. The motion and its forces are only those within the cell. By the forces that set off that motion, the phonons' mean energy is 19 meV, and so the Huang–Rhys factor is 38. That makes the band 0.27 eV wide at half its height in the cold, and 0.46 eV at 300 K. The two states' parabolas cross 0.18 eV up, which is the classical barrier to capture without light. Any error in HSE06's gap passes into these energies. This capture is at the level (−1/−2), 1.43 eV above the valence-band top and 0.49 eV below the conduction-band bottom. That isn't among the levels above, since the state at a charge of −1 misses being stable by 0.25 eV where it comes nearest. In that state, with one unpaired electron and 87% of the atoms' spin on two Se and one O, it has 1 Se at 1.82 Å, where Se had 1 Se at 2.38 Å, and lies 1.0 Å off the site, and one Se atom has moved 1.4 Å towards the defect's site. Stiff modes rule the phonons' mean energy, so the Huang–Rhys factor is a lower bound. In our tests in GaN, this method's emission peaks were 0.15 to 0.9 eV too low.", "That near the conduction-band bottom, and at so high a charge, (0/−2) may not lie in the gap at all, given the error of the correction for the cell's size.", "The level (0/−2) lies inside r²SCAN's own conduction band, and would leave the gap if it moved with that edge to HSE06's. An electron that might trap itself beside it wasn't sought. Only the nearest neighbours are listed, so longer bonds may be left out.", "The remaining notes are on the crystal's structure and ground state.", "Learned potentials relaxed some other structures of this formula and put them higher, and DFT didn't calculate them, so one may still be lower."]}, "run_times": {"this_property": ["Our DFT code, r²SCAN single point, 2 runs (8 atoms): 6 s (48 k-points) and 14 s (160 k-points) on 4 vCPUs (Intel Xeon 6975P-C).", "Our DFT code, r²SCAN single point with band energies, 5 runs (8 atoms): from 6 s (48 k-points, bands at 6 k-points) to 34 s (48 k-points, bands at 47 k-points) on 4 vCPUs, summing to 68 s.", "Our DFT code, HSE06 single point with band energies (8 atoms, 64 k-points, bands at 1 k-point): 53 s on 16 vCPUs (AMD EPYC).", "Our DFT code, r²SCAN DFPT Γ-point phonons, permittivity and Born charges with their ground state (8 atoms, 90 k-points, further k-points of its own for the field's response): 52 s on 16 vCPUs (AMD EPYC).", "pydefect, finite-size charge corrections, 32 runs: 2 to 3 s each on 4 vCPUs, summing to 74 s.", "Its runs, timed or not, include those on the perfect crystal, and any on an element, but not those behind its hull of competing phases."]}}